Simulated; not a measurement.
{"material": "amorphous C₃₅Si₃₅B₃₀ at 2.308 g/cm³", "nominal_atomic_percent": {"B": 30.0, "C": 35.0, "Si": 35.0}, "how_its_cells_were_made": "Learned potentials (NEPs) cooled 6 melts of about 100 atoms (starting temperature 3100 to 3300 K) at 7.1 to 120 K/ps, at the stated density. Of several coolings of each, the amorphous one of lowest energy was annealed by the learned potential PET-MAD. The amorphous ones were 6 from the NEP fitted to PBEsol. VASP, in r²SCAN+rVV10 without spin, then relaxed each glass's atoms at 0 K. Springs hindered gas molecules from forming while it was hot. The density is an input. So fast a quench leaves far more dangling bonds than a real film has, and the composition may really crystallise or unmix.", "cell": "Number 6 of 6. One cell's values scatter about the glass's.", "atoms_in_the_cell": {"B": 30, "C": 35, "Si": 35}, "structure": {"method": "A learned potential's quench, last relaxed in r²SCAN+rVV10 by our DFT code.", "cubic_cell_side_angstrom": 10.752, "positions_angstrom": {"B": [[6.62, 0.76, 2.11], [3.37, 2.74, 1.4], [5.61, 3.51, 2.88], [3.76, 5.44, 5.43], [8.06, 0.38, 4.23], [0.88, 3.55, 2.06], [7.54, 1.57, 10.46], [7.4, 2.21, 1.34], [0.96, 6.85, 3.98], [1.43, 1.46, 9.0], [7.0, 2.27, 3.05], [3.7, 1.03, 2.02], [7.09, 3.72, 2.05], [2.18, 6.3, 6.53], [5.09, 0.39, 1.21], [8.11, 8.76, 5.08], [4.1, 2.61, 2.99], [4.48, 1.9, 0.61], [2.09, 9.03, 5.07], [5.13, 1.03, 2.99], [1.56, 4.18, 7.93], [6.1, 1.51, 0.37], [5.35, 4.79, 5.46], [0.13, 4.78, 5.71], [1.63, 3.23, 10.41], [9.19, 8.48, 8.29], [8.98, 1.76, 0.78], [9.83, 7.83, 3.68], [7.86, 8.45, 10.2], [7.03, 10.02, 8.05]], "C": [[1.79, 8.47, 9.09], [1.04, 0.45, 10.26], [1.93, 5.76, 8.12], [9.14, 9.12, 0.3], [0.37, 1.12, 4.73], [5.6, 3.48, 6.32], [9.37, 4.58, 5.21], [2.0, 8.03, 3.78], [3.54, 6.97, 6.06], [7.97, 5.03, 2.11], [9.0, 1.52, 9.99], [1.85, 3.05, 1.09], [3.23, 2.52, 4.4], [7.53, 5.62, 7.56], [1.05, 3.66, 6.43], [9.94, 9.85, 8.2], [9.96, 1.05, 1.79], [9.93, 7.08, 8.09], [8.64, 10.21, 5.37], [10.45, 6.63, 2.93], [1.6, 0.76, 7.6], [0.9, 6.15, 5.49], [1.48, 3.06, 9.03], [6.53, 5.47, 4.79], [3.06, 10.31, 5.19], [0.8, 9.03, 6.01], [7.54, 10.41, 2.87], [7.66, 8.68, 8.57], [10.55, 3.6, 2.91], [8.96, 7.5, 5.14], [8.12, 1.93, 4.16], [10.38, 9.26, 3.21], [2.22, 0.38, 2.4], [9.38, 1.91, 7.01], [6.87, 7.15, 10.44]], "Si": [[4.88, 10.63, 4.61], [6.36, 5.5, 3.0], [0.46, 1.87, 6.47], [8.49, 2.95, 5.67], [2.52, 3.96, 5.29], [0.7, 6.96, 9.11], [2.05, 9.57, 10.58], [6.67, 7.07, 8.43], [2.16, 0.95, 4.19], [10.16, 7.27, 0.78], [0.97, 9.71, 7.71], [8.93, 2.83, 8.57], [8.2, 5.95, 0.39], [6.91, 3.83, 7.53], [9.95, 1.94, 3.44], [4.56, 2.05, 5.78], [5.02, 7.53, 0.22], [1.47, 9.23, 2.38], [10.52, 7.44, 6.23], [8.09, 5.87, 5.68], [3.56, 7.07, 4.16], [9.97, 10.57, 9.9], [4.95, 9.97, 8.19], [8.97, 5.38, 8.74], [8.69, 0.11, 7.15], [3.33, 0.43, 6.91], [4.64, 7.69, 7.44], [9.16, 10.03, 2.02], [4.43, 9.76, 10.58], [6.54, 9.08, 3.83], [5.24, 7.45, 2.6], [3.2, 7.04, 9.06], [9.52, 5.02, 3.24], [1.0, 1.16, 1.22], [10.46, 10.13, 4.88]]}}, "density": {"method": "It's an input.", "g_per_cm3": 2.31}, "pressure": {"method": "The static pressure at that density, in r²SCAN+rVV10 by our DFT code.", "known_error": "It was within 1.5 GPa of VASP's in 19 films. It depends on the quench, and isn't a prediction of a deposited film's stress.", "gpa": -5.8}, "thermal_conductivity": {"method": "Calculated by the harmonic theory of Allen and Feldman, in r²SCAN+rVV10 without spin, by our plane-wave PAW DFT code. That relaxed the cell's atoms again at its volume, to 0.003 eV/Å, and found its force constants by perturbation theory, at 500 eV and the k-point (¼, ¼, ¼). They were interpolated to 4×4×4 wavevectors, with the long-ranged forces of the Born charges. A mode's diffusivity sums its couplings to the others by the heat flux, and we gave that sum's delta function a Gaussian's standard deviation of 1.7 meV, which is four spacings of the lower half of the modes. The modes have Bose–Einstein statistics, and the structure is frozen at every temperature. Anharmonicity, the long free paths of sound waves, any electrons' heat and a film's interfaces are left out.", "known_error": "It failed its check, and can read far too low. For 17 films of silicon nitride, silicon and carbon at room temperature, it gave a median 0.7 of the measured value, and 0.4 to 1.0 for eight in ten. It told them apart no better than one constant does. Hydrogenated silicon came out at a third of the measured value, and a bulk diamond-like carbon at under a tenth. Three carbon films read 0.8 to 1.5 at room temperature, and 0.4 to 0.9 at 100 K.", "cautions": ["Some of these results are doubtful; see the notes after them."], "at_300_k_w_per_m_k": 0.974, "along_x_y_and_z_at_300_k_w_per_m_k": [1.02, 0.975, 0.932], "by_temperature_w_per_m_k": {"100 K": 0.406, "150 K": 0.628, "200 K": 0.786, "250 K": 0.896, "300 K": 0.974, "400 K": 1.07, "500 K": 1.13, "600 K": 1.16}, "notes_on_the_results": {"cautions": ["In this cell, halving or doubling the Gaussian changes the value at 100 K by 19%."]}}, "dielectric_response": {"method": "Perturbation theory in r²SCAN+rVV10 by our DFT code, on a shifted 2×2×2 mesh, with the ions' part from the harmonic modes at Γ. One soft mode can dominate that part in a cell.", "known_error": "These weren't checked against measurements, and defect levels in a quenched cell's gap can inflate them. In 16 cells the electronic constant was a median 7% above that of a method in VASP, and the static one 11%.", "electronic_dielectric_constant": 11.3, "static_dielectric_constant": 15.7, "mean_born_charges_e": {"B": 0.76, "C": -2.54, "Si": 1.89}}, "run_times": ["r²SCAN+rVV10 relaxation, perturbation theory with a field and Allen–Feldman sums in our DFT code (100 atoms): 600 s on 16 vCPUs (AMD EPYC)."]}